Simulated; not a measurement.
{"formula": "CuAs2O4", "space_group": "P4_2/mbc", "property": "the thermal expansion, the Grüneisen parameter, and the volume and bulk modulus when warm", "method": {"name": "quasi-harmonic phonons, starting from the crystal as relaxed in r²SCAN", "program": "The DFT code; the learned potential PET-OMat; the learned potential PET-MAD", "settings": {"functional": "r2SCAN", "axes": false}, "run_in": "r²SCAN", "by_quantity": ["Grüneisen parameter: r²SCAN, quasi-harmonic to first order, at 300 K", "heat capacity: r²SCAN, quasi-harmonic to first order, at constant pressure, with the electrons' part, if any, at 300 K", "linear thermal expansion: r²SCAN, quasi-harmonic to first order, at 300 K; a mean over directions"], "in_general": "Phonons at a few wavevectors are calculated with the crystal pulled and pushed, after relaxing it in the chosen functional. Grüneisen's relation gives the expansion, at the volume of 0 K. Further anharmonicity and magnetic disorder are left out. For 50 simple crystals at 300 K, PBEsol and r²SCAN were typically 5–10% off measurement, and one time in ten a quarter off (Adachi, 2009; Corruccini and Gniewek, 1961; others). The DFT code gives the forces and stresses. Our own scripts take the compliance and the phonons by finite differences, and sum over the modes. Learned potentials, on structures that they relaxed, usually guide the choice of wavevectors and swelling.", "caveats": ["Here the full approximation takes each frequency as a straight line in the strain. In our test on seven cubic crystals, a fifth to a third of its rise over the first-order value came from that simplification.", "This first-order formula was chosen here over the full quasi-harmonic one because it matched measured expansions better, and this crystal may have been among those compared."]}, "caution": "Some of these results are doubtful; see the notes after them.", "values": {"mean_linear_thermal_expansion_at_300_K_by_r²SCAN_in_10⁻⁶/K": 18.9, "mean_linear_thermal_expansion_from_300_to_1000_K_by_r²SCAN_in_10⁻⁶/K": null, "mean_Grüneisen_parameter_at_300_K_by_r²SCAN": 0.74, "thermal_pressure_coefficient_at_300_K_by_r²SCAN_in_MPa/K": 1.58, "Reuss_bulk_modulus_at_300_K_by_r²SCAN_in_GPa": null, "heat_capacity_at_constant_pressure_at_300_K_by_r²SCAN_in_J/(K·mol_of_atoms)": 19.6, "volume_at_300_K_with_vibrations_by_r²SCAN_in_Å³_per_atom": "15.23 (and 14.93 without them)", "mean_linear_thermal_expansion_at_300_K_in_the_full_quasi-harmonic_approximation_by_r²SCAN_in_10⁻⁶/K": null, "share_of_the_positive_part_of_the_expansion_at_300_K_that_modes_with_a_negative_Grüneisen_parameter_cancel_by_r²SCAN_in_%": 0}, "structure": {"cell": {"a": 8.683, "c": 5.543}, "sites": [["Cu", "4d", 0, 0.5, 0.25], ["As", "8h", 0.1587, 0.2035, 0], ["O", "8g", 0.2047, 0.7047, 0.25], ["O", "8h", 0.1222, 0.4039, 0]], "relaxed_in": "r²SCAN", "starting_structure": "a measured one from the Crystallography Open Database"}, "notes_on_the_results": {"notes": ["Thermal expansion, quasi-harmonic to first order, in the DFT code with r²SCAN. The phonons are frozen waves at 2 special wavevectors, in supercells of up to 56 atoms, with the crystal pulled and pushed by up to 0.8%. As a check, another set that samples the zone more coarsely (2 special wavevectors, in supercells of up to 56 atoms) gives a mean coefficient of 17.5 × 10⁻⁶/K and a mean Grüneisen parameter of 0.68. Both sets were chosen from the lattice alone, since none of the learned potentials could guide the choice.", "At 300 K the mean linear coefficient is 18.9 × 10⁻⁶/K. The mean coefficient is 15.0 at 100 K, 17.8 at 200 K, 19.5 at 400 K, 19.8 at 500 K and 20.1 at 700 K. By 1000 K its mean length has changed by over 1.7%, beyond which this first-order theory isn't trusted. At face value, and if the crystal stays solid, it gives 20.3 at 1000 K, 20.4 at 1300 K and an average of 20.0 from 300 to 1000 K, which isn't counted as a result. The modes and the stiffness are kept as at 0 K, so a real crystal's coefficient usually rises further when hot.", "At 300 K the coefficient is the mean Grüneisen parameter, 0.74, times the heat capacity, 2.14 J/(K cm³), over three times the bulk modulus, 27.8 GPa by Reuss's bound, all at the volume that zero-point motion gives at 0 K. The first two multiply to the thermal pressure coefficient, by which the pressure rises at fixed volume: 1.58 MPa/K. The full quasi-harmonic approximation, which lets the crystal soften as it swells, gives 25.0 × 10⁻⁶/K, which differs by over 15%, and so isn't counted as a result. In our test on alkali halides it was, in PBEsol, 30 to 60% above measurement, and in r²SCAN 10 to 25%, while the first-order value was within 10% in both. Here the full approximation takes each frequency as a straight line in the strain. In our test on seven cubic crystals, a fifth to a third of its rise over the first-order value came from that simplification.", "The lowest third of the modes, at 103 cm⁻¹ on average and with 45% of their kinetic energy on As, have a Grüneisen parameter of 1.45, and add 15.6 × 10⁻⁶/K to the mean coefficient. For the middle third (315 cm⁻¹, 52% on O) those are 0.25 and 2.3, and for the highest (600 cm⁻¹, 87% on O) 0.19 and 1.1. In the coarser set of wavevectors the parameters differ from these by up to 0.13, and the frequencies by up to 1%. Modes with a negative Grüneisen parameter cancel under 1% of what the rest adds. In the coarser set that share is 1%.", "Zero-point motion changes the static crystal's volume by +0.66%, and warming to 300 K by a further +1.34%, which makes 15.23 Å³ per atom. The bulk modulus, 30.0 GPa in the static crystal, changes far more steeply with that than a crystal's usually does. So the 23.5 GPa that it comes to when warm isn't counted as a result, and the coefficients, which are divided by it, are less sure. The heat capacity at 300 K is 19.3 J/(K·mol of atoms) at constant volume, and 19.6 at constant pressure.", "The calculated modes' frequencies follow, in cm⁻¹ at the volume of 0 K, with each one's Grüneisen parameter under an even pressure in brackets. At X, which stands for 50.0% of the zone: 2 × 33 (0.68), 2 × 34 (3.57), 2 × 50 (4.07), 2 × 54 (1.40), 2 × 60 (3.53), 2 × 71 (3.20), 2 × 72 (0.11), 2 × 102 (1.19), 2 × 122 (1.16), 2 × 123 (0.19), 2 × 133 (1.19), 2 × 134 (1.13), 2 × 167 (0.23), 2 × 176 (0.10), 2 × 190 (0.13), 2 × 194 (1.17), 2 × 228 (−0.03), 2 × 254 (0.30), 2 × 255 (0.27), 2 × 262 (0.01), 2 × 270 (0.23), 2 × 318 (0.13), 2 × 382 (0.32), 2 × 386 (0.34), 2 × 401 (−0.17), 2 × 413 (0.30), 2 × 431 (0.36), 2 × 437 (0.18), 2 × 451 (0.40), 2 × 485 (0.27), 2 × 486 (0.28), 2 × 496 (0.31), 2 × 511 (0.00), 2 × 528 (0.36), 2 × 564 (0.01), 2 × 570 (0.11), 2 × 587 (0.31), 2 × 631 (0.22), 2 × 718 (0.19), 2 × 751 (0.09), 2 × 774 (0.14), 2 × 779 (0.13). At R, which stands for 50.0% of the zone: 2 × 48 (3.67), 2 × 51 (4.11), 2 × 62 (0.81), 2 × 64 (1.15), 2 × 80 (1.78), 2 × 80 (2.17), 2 × 113 (0.44), 2 × 114 (0.49), 2 × 128 (1.30), 2 × 128 (1.15), 2 × 161 (0.68), 2 × 162 (0.63), 2 × 182 (0.01), 2 × 182 (−0.03), 2 × 197 (0.28), 2 × 197 (0.31), 4 × 220 (0.21), 2 × 256 (0.18), 2 × 257 (0.21), 2 × 265 (0.19), 2 × 267 (0.21), 2 × 393 (0.17), 2 × 395 (0.17), 2 × 405 (0.39), 2 × 407 (0.38), 2 × 456 (0.08), 2 × 458 (0.13), 2 × 467 (0.27), 2 × 471 (0.35), 2 × 508 (0.14), 2 × 509 (0.16), 4 × 554 (0.12), 2 × 574 (0.24), 2 × 576 (0.28), 2 × 633 (0.04), 2 × 644 (0.13), 2 × 726 (0.10), 2 × 742 (0.16), 2 × 752 (0.16), 2 × 760 (0.17).", "In DFT the crystal is stable at the wavevectors that were calculated, at the volume that it has at rest. But in the learned potential PET-OMat, which relaxes the structure in place of DFT, the crystal has an imaginary mode of 21i cm⁻¹ at rest or under a slight strain. None of the distortions that DFT tried, frozen in with nothing relaxed, lowers its energy noticeably. If it has a very soft mode after all, DFT's wavevectors miss what that adds. Left out are defects, melting and other changes of phase, and any anharmonicity beyond the modes' shift with strain. The spins keep their order at 0 K, so what its loss does to the volume, which makes Invar and other magnets shrink, is left out too."], "on_the_method": {"caveats": ["In DFT the crystal is stable at the wavevectors that were calculated, at the volume that it has at rest. But in the learned potential PET-OMat, which relaxes the structure in place of DFT, the crystal has an imaginary mode of 21i cm⁻¹ at rest or under a slight strain.", "The full quasi-harmonic approximation, which lets the crystal soften as it swells and here, as a simplification, takes each frequency as a straight line in the strain, gives 25.0 × 10⁻⁶/K, which differs by over 15%, and so isn't counted as a result. In our test on alkali halides it was, in PBEsol, 30 to 60% above measurement, and in r²SCAN 10 to 25%, while the first-order value was within 10% in both."]}}, "run_times": {"this_calculation": ["The learned potential PET-OMat, relaxation, and quasi-harmonic phonons in supercells (28-atom unit cell): 3.3 min on 4 vCPUs (AMD EPYC).", "The learned potential PET-OMat, search for soft phonons and shears in small supercells, with nothing relaxed (28-atom unit cell, 6 irreducible q-points): 56 s on 4 vCPUs (AMD EPYC).", "The learned potential PET-MAD, search for soft phonons and shears in small supercells, with nothing relaxed (28-atom unit cell, 6 irreducible q-points): 60 s on 4 vCPUs (AMD EPYC).", "r²SCAN single point, 98 runs (spin-polarised): from 9 s (28 atoms, 54 k-points) to 6.6 min (56 atoms, 32 k-points) on 16 vCPUs, summing to 2.8 h.", "r²SCAN single point (28 atoms, 54 k-points, spin-polarised): 42 s on 4 vCPUs (Intel Xeon).", "Together these used 45 vCPU-hours."]}}